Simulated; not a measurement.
{"formula": "Y4Ga2O9", "space_group": "P2_1/c", "property": "point defect", "of": {"defect": "Mg on Ga's site", "site": ["Ga", "4e", 0.0851, 0.6729, 0.3914]}, "method": {"name": "r²SCAN supercell at one k-point, searched from several starting structures in PBEsol, corrected for its size, and set against HSE06's band edges", "program": "VASP 6.6.1, with our DFT code for the band edges and the permittivity, and pydefect 0.10.1 for the correction", "known_error": "Twenty-four acceptors' levels were 0.26 eV from measured ones on average, and mostly too deep; formation energies were 0.5 eV off for Schottky and Frenkel pairs, nearly all in halides, and a like calculation of neutral oxygen vacancies was 0.8 eV off."}, "notes": ["Only the nearest neighbours are listed, so longer bonds may be left out.", "The remaining notes are on the crystal's structure and ground state.", "The gap in r²SCAN is typically 20 to 30% too narrow, by our tests."], "caution": "Some of these results are doubtful; see the notes after them.", "structure": {"cell": {"a": 7.359, "b": 10.535, "c": 11.307, "beta": 107.87}, "sites": [["Y", "4e", 0.0841, 0.115, 0.4095], ["Y", "4e", 0.236, 0.6183, 0.7201], ["Y", "4e", 0.2741, 0.1001, 0.7995], ["Y", "4e", 0.4079, 0.6309, 0.058], ["Ga", "4e", 0.0851, 0.6729, 0.3914], ["Ga", "4e", 0.4463, 0.1678, 0.1209], ["O", "4e", 0.0251, 0.5149, 0.3266], ["O", "4e", 0.0351, 0.2345, 0.7478], ["O", "4e", 0.1179, 0.7393, 0.5455], ["O", "4e", 0.1882, 0.0058, 0.6052], ["O", "4e", 0.3136, 0.2356, 0.9719], ["O", "4e", 0.3213, 0.7315, 0.387], ["O", "4e", 0.3342, 0.0009, 0.3915], ["O", "4e", 0.4333, -0.0018, 0.141], ["O", "4e", 0.4783, 0.2467, 0.7688]], "relaxed_in": "r²SCAN", "starting_structure": "a calculated one from the Materials Project"}, "values": {"stable_charges": null, "transition_levels": null, "formation_energy_with_fermi_level_at_valence_band_top_eV": null, "formation_energy_with_fermi_level_in_mid_gap_eV": null}, "ground_state": {"method": "r²SCAN", "program": "our DFT code", "energy_above_hull_meV_per_atom": 29, "magnetic_order": "none"}, "notes_on_the_results": {"notes": ["Charges from +3 to −1 were calculated, in a supercell of 120 atoms whose images lie 11.4 Å apart. There, at one mean-value k-point, away from Γ, VASP relaxed 17 defect structures with PBEsol, and then, with r²SCAN, the best at each charge that the defect held. A relaxation stops, often at its first step in the second functional, once it is predicted to gain under 4 meV more in the first or 8 meV in the second, and that gain is counted. One that runs out of steps may have up to 50 meV left. The size correction (after Kumagai and Oba) uses a static permittivity of 12.8 to 14.7 by axis. Of two sites it is on the one that is lowest at a charge of −1, by 0.26 eV in PBEsol. Its other charges were started only there, and on another site its levels may differ.", "The band edges are HSE06's, by our DFT code, 5.3 eV apart. Aligned by the mean electrostatic potential, HSE06's valence-band top lies 0.76 eV below r²SCAN's, and its conduction-band bottom 0.31 eV above r²SCAN's, whose gap is 4.26 eV with the supercell's settings. Unless it is said below, a deep level stays put while those edges move, so its depth changes by that edge's shift.", "The defect's levels aren't settled, since at a charge of +3 a run didn't finish or didn't settle.", "The study goes on without counting those runs of the defect, so none of the numbers below is settled. That leaves no calculated state at a charge of +3, though one there may be stable. It may lie far lower, so any formation energy below may be far too high, and any charge beyond those that were calculated is a guess. As the Fermi level rises through the gap, the defect's charge goes from +2 to 0, then −1. (+2/0) isn't settled: it comes out 0.63 eV above the valence-band top and 4.70 eV below the conduction-band bottom, but would move towards the trapped hole's level by as much as that one is too deep, divided by its change of charge. The crossing (+2/−1) doesn't depend on that, and lies 0.87 eV above the valence-band top. (0/−1) lies 1.33 eV above the valence-band top and 4.01 eV below the conduction-band bottom: its hole traps itself on a pair of O that were 2.65 Å apart. That comes from the closed shell's own orbital, counted from the band edge, which avoids the self-interaction that spreads such a carrier. This level moves with that edge, so HSE06's shift is no part of its depth. A missing state could only deepen the acceptor level.", "At a charge of −1, it has 4 O at 1.92 Å, where Ga had 4 O at 1.82 to 1.86 Å. At a charge of +2, with one unpaired electron and 73% of the atoms' spin on two O, it has 5 O at 1.88 to 2.16 Å, where Ga had 4 O at 1.82 to 1.86 Å, and lies 1.1 Å off the site, and one O atom has moved 1.3 Å off its site, and two O have formed a bond of 1.45 Å. At a charge of 0 the defect has the trapped hole. It is shared by two O, which close from 2.65 to 2.33 Å and hold 46% and 28% of its orbital.", "Formation energy, not settled: 0.21 eV with the Fermi level in mid-gap (0.28 eV at the valence-band top and −2.46 eV at the conduction-band bottom), under the conditions of growth that favour the defect most, with chemical potentials, counted from the elements at 0 K, of −4.85 eV for Mg and −3.82 eV for Ga, in equilibrium with O₂ gas at 1000 K and 1 bar, solid Y₂O₃ from the Materials Project, solid Y₃Ga₅O₁₂ from the Materials Project and solid MgO from the Materials Project. Where the energy is below zero, the defect would form until it had moved the Fermi level. These energies put the crystal 29 meV per atom above its competing phases of other formulas, which is within the functional's error, so it is taken as level with them, which narrows the chemical potentials' range or fixes them.", "At a charge of 0 the defect can capture an electron from the conduction-band bottom, which frees 4.01 eV. Its luminescence isn't settled, since its levels aren't, so these numbers are only for information. The atoms then move, by 3.0 amu^½ Å in mass-weighted distance, and give 1.35 eV to phonons, so the emission peaks at 2.66 eV. Of that relaxation, 0.32 eV is the correction for the cell's size, mostly for the ions' polarisation beyond it. The motion and its forces are only those within the cell. By the forces that set off that motion, the phonons' mean energy is 58 meV, and so the Huang–Rhys factor is 23. That makes the band 0.66 eV wide at half its height in the cold, and 0.73 eV at 300 K. The two states' parabolas cross 1.3 eV up, which is the classical barrier to capture without light. Any error in HSE06's gap passes into these energies."]}, "run_times": {"this_property": ["Our DFT code, r²SCAN single point (60 atoms, 12 k-points): 13 s on 16 vCPUs (Intel Xeon).", "Our DFT code, HSE06 single point with band energies (60 atoms, 6 k-points, bands at 1 k-point): 2.7 min on 32 vCPUs (Intel Xeon).", "Our DFT code, r²SCAN single point with band energies (60 atoms, 24 k-points, bands at 4 k-points): 22 s on 16 vCPUs (Intel Xeon).", "Our DFT code, r²SCAN DFPT Γ-point phonons, permittivity and Born charges with their ground state (60 atoms, 12 k-points, further k-points of its own for the field's response): 8.4 min on 16 vCPUs (Intel Xeon).", "pydefect, finite-size charge corrections, 26 runs: 2 to 4 s each on 4 vCPUs, summing to 78 s.", "Its runs, timed or not, include those on the perfect crystal, and any on an element, but not those behind its hull of competing phases."]}}